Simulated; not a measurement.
{"formula": "EuZn2P2", "space_group": "P-3m1", "property": "sound speeds, the Debye temperature, and rough estimates of the thermal conductivity", "method": {"name": "Christoffel's equation for sound, starting from the crystal as relaxed in AM05", "program": "VASP 6.6.1", "run_in": "AM05", "by_quantity": ["Debye temperature, longitudinal speed of sound, transverse speed of sound: AM05, from the elastic constants"], "in_general": "The elastic constants, from strained cells in the ground state's own method, give the speeds and the Debye temperature. Cahill's model gives the conductivity of a glass, and Slack's formula a rough one for the crystal, with no scattering calculated and the anharmonicity guessed from Poisson's ratio. In our test on 51 measured crystals, with r²SCAN's elastic constants, Slack's was typically off by a factor of 2.6, either way. The ground state's own program gives the stresses. Our own scripts fit the elastic constants to them, and apply the published formulas."}, "structure": {"cell": {"a": 4.02, "c": 6.719}, "sites": [["Eu", "1a", 0, 0, 0], ["Zn", "2d", "1/3", "2/3", 0.3643], ["P", "2d", "1/3", "2/3", 0.7347]], "relaxed_in": "AM05", "starting_structure": "a calculated one from the Materials Project"}, "values": {"longitudinal_sound_speed_of_a_polycrystal_in_km/s": 4.73, "shear_sound_speed_of_a_polycrystal_in_km/s": 2.74, "Debye_mean_of_the_sound_speeds_in_km/s": 3.02, "highest_sound_speed_in_any_direction_in_km/s": 5.08, "lowest_sound_speed_in_any_direction_in_km/s": 2.4, "acoustic_impedance_of_a_polycrystal_in_MRayl": 28.8, "Debye_temperature_from_the_elastic_constants_in_K": 338, "least_lattice_thermal_conductivity_at_300_K_by_Cahill's_model_in_W/(m_K)": 0.74, "lattice_thermal_conductivity_at_300_K_by_Slack's_formula_in_W/(m_K)": null}, "notes_on_the_results": {"notes": ["Sound, from the elastic constants by VASP's AM05: in a polycrystal 4.73 km/s lengthwise and 2.74 in shear, from a bulk modulus of 75.2 GPa, a shear modulus of 45.6 GPa and a density of 6.09 g/cm³. Its acoustic impedance is 28.8 MRayl.", "The three waves' speeds in km/s are 4.98, 3.15 and 2.40 along a; 4.50, 2.57 and 2.57 along c. Over all directions they range from 2.40 to 5.08.", "Debye temperature: 338 K, from a mean speed of 3.02 km/s, which is over the single crystal's directions and weights the slowest waves most.", "Cahill's model gives 0.74 W/(m K) at 300 K for the conductivity that its lattice would have as a glass, which is roughly the least that it could have.", "In AM05 it is a metal, whose electrons carry and scatter heat, so Slack's estimate is left out."]}, "run_times": {"this_calculation": ["The learned potential PET-OMat, finite-difference Hessian to precondition DFT's relaxation, 5 runs (5 atoms): 14 to 15 s each on 4 vCPUs (AMD EPYC), summing to 74 s.", "VASP, AM05 relaxation in a fixed cell for the elastic constants, 5 runs (5 atoms, 2,890 k-points, spin-polarised): from 9.0 min (2 steps) to 60 min (3 steps) on 16 vCPUs (AMD EPYC), summing to 3.4 h.", "Together these used 55 vCPU-hours."]}}